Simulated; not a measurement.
{"formula": "MgSnF4", "space_group": "C2/c", "property": "elastic stiffness", "method": {"name": "r²SCAN, from the stresses under strains of about 1% with the atoms relaxed, at 0 K", "program": "dft", "known_error": "In our tests of r²SCAN on semiconductors and insulators without moments, the bulk modulus was typically 6% from the measured one (167 crystals), and the shear modulus 4%, mostly too high (57)."}, "notes": ["The constants are the independent ones, in Voigt's notation, with x along a and y in the plane of a and b.", "The first three moduli are a polycrystal's, as Hill's means of Reuss's and Voigt's bounds, and they give the sound speeds and the Debye temperature. The hydrostatic bulk modulus is a single crystal's, in the limit of zero pressure. The minimum conductivity is Cahill's estimate of what vibrations alone would carry in the same solid fully disordered, at high temperature, and isn't the crystal's.", "An elastically stable crystal can still have unstable vibrations.", "The values leave out spin–orbit coupling.", "The remaining notes are on the crystal's structure and ground state.", "The gap of a halide in r²SCAN is typically 25 to 35% too narrow, by our tests."], "caution": "The crystal's structure or ground state is in some doubt; see the notes after the results.", "structure": {"cell": {"a": 11.641, "b": 5.588, "c": 5.428, "beta": 109.65}, "sites": [["Mg", "4e", 0, 0.1736, 0.25], ["Sn", "4c", 0.25, 0.25, 0], ["F", "8f", 0.1007, 0.0724, 0.6237], ["F", "8f", 0.1268, 0.399, 0.2451]], "relaxed_in": "r²SCAN", "starting_structure": "a calculated one from the Alexandria database"}, "values": {"bulk_modulus_GPa": 73.2, "shear_modulus_GPa": 29.7, "young_modulus_GPa": 78.5, "poisson_ratio": 0.32, "elastically_stable": true, "elastic_constants_GPa": {"C11": 138, "C12": 46.8, "C13": 69.0, "C22": 86.0, "C23": 55.1, "C33": 117, "C44": 37.1, "C55": 39.3, "C66": 21.6, "C15": 2.3, "C25": 5.1, "C35": 4.5, "C46": 3.2}, "density_g_per_cm3": 4.37, "hydrostatic_bulk_modulus_GPa": 70.6, "bulk_modulus_bounds_GPa": [70.6, 75.9], "shear_modulus_bounds_GPa": [28.5, 31.0], "universal_anisotropy_index": 0.51, "bulk_over_shear_modulus": 2.46, "young_moduli_along_x_y_z_GPa": [93.8, 57.8, 68.4], "linear_compressibilities_along_x_y_z_per_TPa": [3.02, 8.18, 2.97], "longitudinal_sound_speed_km_per_s": 5.08, "transverse_sound_speed_km_per_s": 2.61, "mean_sound_speed_km_per_s": 2.92, "debye_temperature_K": 362, "minimum_lattice_thermal_conductivity_W_per_m_K": 0.99}, "ground_state": {"method": "r²SCAN", "program": "dft", "energy_above_hull_meV_per_atom": 133, "magnetic_order": "none"}, "notes_on_the_results": {"notes": ["The remaining notes are on the crystal's structure and ground state.", "Another structure of this formula, one from Alexandria in space group P-1, lies 105 meV per atom below the crystal."]}, "run_times": {"this_property": ["r²SCAN relaxation in a fixed cell for the elastic constants, 9 runs (12 atoms, 120 k-points): from 4 s (1 step) to 36 s (5 steps) on 16 vCPUs, summing to 2.1 min."]}}